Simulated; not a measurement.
{"formula": "NaReO4", "space_group": "I4_1/a", "property": "refractive index and optical absorption", "method": {"name": "r²SCAN by independent particles, moved to HSE06's gap, without excitons, local fields, phonons or spin–orbit coupling", "program": "dft", "known_error": "In our tests on 54 crystals with direct gaps over 1.2 eV, it missed the refractive index measured below the gap by 3% on average, while Abbe numbers were about a quarter too high, and absorption near the edge was often only half the measured."}, "notes": ["If p, d or f levels of Re form a band edge, spin–orbit coupling mixes them, which can brighten a weak or forbidden transition, though not one that parity forbids.", "The onsets share the error of HSE06's gap. In our tests on 35 oxides of early transition metals to which it gave over 4 eV, HSE06's gap was always wider than the measured one, mostly an edge of absorption, by 1.0 eV on average.", "The remaining notes are on the crystal's structure and ground state.", "The gap in r²SCAN is typically 20 to 30% too narrow, by our tests."], "structure": {"origin_choice": 2, "cell": {"a": 5.345, "c": 11.575}, "sites": [["Na", "4a", 0, 0.25, 0.125], ["Re", "4b", 0, 0.25, 0.625], ["O", "16f", 0.1351, 0.0188, 0.7094]], "relaxed_in": "r²SCAN", "starting_structure": "a calculated one from the Materials Project"}, "values": {"refractive_index_at_long_wavelengths": 1.94, "electronic_permittivity": 3.77, "refractive_index_at_589_nm": 1.99, "refractive_index_at_589_nm_by_polarisation": {"across c": 1.99, "along c": 1.98}, "birefringence_at_long_wavelengths": 0.008, "birefringence_at_589_nm": 0.007, "abbe_number": 28, "onset_of_direct_absorption_at_1_per_μm_eV": 5.4, "onset_above_band_gap_eV": 0.27, "onset_of_direct_absorption_at_10_per_μm_eV": 5.52, "direct_absorption_at_589_nm_per_μm": 0, "efficiency_of_an_ideal_solar_cell_0.5_μm_thick_by_direct_absorption_percent": 0.0}, "ground_state": {"method": "r²SCAN", "program": "dft", "energy_above_hull_meV_per_atom": 0, "magnetic_order": "none"}, "notes_on_the_results": {"notes": ["Every transition is moved up by 1.07 eV, which makes the least direct gap 5.14 eV, as in HSE06. That is also its band gap.", "The transition across r²SCAN's least direct gap, at Γ, is forbidden or nearly so: its Kane energy 2|p|²/m is under 0.01 eV. The first transition at that point whose mean Kane energy is 1 eV or more lies 0.54 eV higher.", "The polarisations' onsets lie close together: their spread, from where one reaches 1 per μm to where all do, is 0.01 eV.", "Up to 12 eV, the mean ε₂, smoothed, has peaks of 8.4 at 6.0 eV, 5.6 at 9.5 eV and 6.0 at 10.3 eV."]}, "run_times": {"this_property": ["HSE06 single point with band energies (12 atoms, 32 k-points, bands at 2 k-points): 18 s on 16 vCPUs (Intel Xeon).", "r²SCAN single point with independent-particle optics, 2 runs (12 atoms, 128 k-points): 11 s (1 k-point for the optics, 32 empty bands) and 86 s (47 empty bands) on 4 vCPUs (AMD EPYC).", "Together these used 11 vCPU-minutes."]}}